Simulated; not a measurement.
{"formula": "Y6PdZn5", "space_group": "Immm", "property": "relaxed structure and formation energy", "method": {"name": "r²SCAN", "program": "dft", "known_error": "On alloys and other crystals with few anions or none in our tests, it missed measured formation enthalpies by 0.05 eV per atom and volumes by 1.5% on average. Its competing phases and elements may have used any of our builds. Put on one zero, their energies agreed within 0.13 meV per atom in nine of ten, but about one magnetic run in fifty ended in another state."}, "notes": ["A learned potential took the relaxation's first steps, and DFT finished it. No distortion of lower symmetry was looked for, except any that an order of spins or orbitals brings, so the crystal may be unstable against one.", "The hull is built from a list of measured and predicted phases of these elements, in the same method. Most of those were relaxed by a learned potential and then loosely by DFT, which in a few left the potential's cell as it was.", "In our tests the cohesive energies of 22 transition metals missed by 0.4 eV per atom on average, and a compound carries its elements' errors in proportion.", "The states at the Fermi level are averaged over about 0.1 eV.", "A label such as Y1 counts that element's sites, in the structure's order.", "The formation energy is relative to hcp Y (ferromagnetic in r²SCAN, unlike the real metal; the moments lower that metal by about 40 meV per Y atom), fcc Pd (ferromagnetic in r²SCAN, unlike the real metal; the moments lower that metal by about 10 meV per Pd atom) and hcp Zn.", "Our list of phases has no other structure of this formula, so none was compared."], "structure": {"cell": {"a": 5.023, "b": 7.09, "c": 15.081}, "sites": [["Y", "4g", 0, 0.2461, 0], ["Y", "8l", 0, 0.2522, 0.3352], ["Pd", "2b", 0, 0.5, 0.5], ["Zn", "2c", 0.5, 0.5, 0], ["Zn", "4i", 0, 0, 0.1725], ["Zn", "4j", 0.5, 0, 0.3319]], "relaxed_in": "r²SCAN", "before_relaxation": {"source": "a calculated one from the Alexandria database", "space_group": "Immm", "cell": {"a": 5.044, "b": 7.128, "c": 15.143}, "sites": [["Y", "4g", 0, 0.2465, 0], ["Y", "8l", 0, 0.252, 0.3349], ["Pd", "2b", 0, 0.5, 0.5], ["Zn", "2c", 0.5, 0.5, 0], ["Zn", "4i", 0, 0, 0.1727], ["Zn", "4j", 0.5, 0, 0.3324]]}}, "values": {"formation_energy_eV_per_atom": -0.473, "energy_above_hull_meV_per_atom": 2, "cohesive_energy_eV_per_atom": 3.49, "band_gap_eV": 0.0, "states_at_fermi_level_per_eV_per_atom": 0.7, "unenhanced_sommerfeld_coefficient_mJ_per_K2_per_mol_of_atoms": 1.66, "density_g_per_cm3": 5.98, "volume_Å3_per_atom": 22.38, "magnetic_order": "none", "dimensions_of_bonding": 3, "is_polar": false, "nearest_neighbours_Å": {"Y–Pd": 3.04, "Y–Zn": 3.04}, "neighbours": {"Y1": "2 Pd at 3.06 Å, 6 Zn (2 at 3.09, 2 at 3.11 and 2 at 3.13 Å) and 6 Y (1 at 3.49, 4 at 3.53 and 1 at 3.60 Å)", "Y2": "7 Zn at 3.04 to 3.08 Å, 1 Pd at 3.04 Å and 6 Y at 3.51 to 3.59 Å", "Pd": "8 Y (4 at 3.04 and 4 at 3.06 Å) [cube]", "Zn1": "8 Y (4 at 3.06 and 4 at 3.09 Å)", "Zn2": "8 Y (2 at 3.04, 4 at 3.07 and 2 at 3.13 Å)", "Zn3": "8 Y (2 at 3.07, 4 at 3.08 and 2 at 3.11 Å)"}, "shortest_distances_of_other_pairs_Å": {"Zn–Zn": 3.48, "Pd–Zn": 3.55}, "lowest_mixture_of_other_formulas": [{"formula": "YZn", "space_group": "Pm-3m", "share_of_atoms": 0.833, "formation_energy_eV_per_atom": -0.386}, {"formula": "YPd", "space_group": "Cmcm", "share_of_atoms": 0.167, "formation_energy_eV_per_atom": -0.921, "structure_is_from": "the Materials Project"}], "energy_above_that_mixture_meV_per_atom": 2}, "notes_on_the_results": {"notes": ["The relaxed crystal is itself among the listed phases, one from Alexandria.", "No lower state came from starting with parallel or opposed spins."]}, "run_times": {"relaxation_and_ground_state": ["The learned potential PET-MAD, first guess at the structure, which DFT may not use (12 atoms): 12 s on 4 vCPUs (AMD EPYC).", "r²SCAN single point, 10 runs (12 atoms): from 11 s (135 k-points, light settings) to 28 s (135 k-points, spin-polarised, light settings) on 4 vCPUs (AMD EPYC), summing to 3.5 min.", "r²SCAN single point, 2 runs (24 atoms, 64 k-points, spin-polarised, light settings): 21 to 25 s each on 16 vCPUs (AMD EPYC).", "r²SCAN relaxation (12 atoms, 144 k-points, 4 steps): 12 s on 16 vCPUs (AMD EPYC).", "r²SCAN single point with band energies (12 atoms, 200 k-points, bands at 162 k-points): 16 s on 16 vCPUs (AMD EPYC).", "Together these used 35 vCPU-minutes."]}}